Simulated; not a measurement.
{"series": "Ions by the loss of Br from RuClₙBr2, in the gas", "what_changes": "the number of Cl ligands, n", "about": "These values are gathered from the members' own records, and the series may have further members that aren't given here. A pair of members is compared in the methods that have both. The methods disagree on it if two put it in opposite orders, each by more than any stated margin, and it's otherwise too close to tell if one is within that margin. Signs are counted likewise. A percentage is null where the mean size is within the margin. Agreement between methods doesn't show that they're right.", "quantities": [{"quantity": "the threshold at 0 K of dissociative attachment, with the electron on what is lost, in eV", "methods_and_checks": ["A threshold is the least energy that an electron has to bring for the parts at rest, with no barrier or resonance calculated, and a negative one means that the step gives out energy. Single points in PySCF, in a triple-zeta basis with diffuse functions (quadruple zeta for CCSD(T)), on ωB97X-D3(BJ) structures, with a shared spin–orbit shift and, unless the value is vertical, zero-point energy. A member may never have been made. Each ion has the lowest form that any start reached. Other isomers weren't searched for, and may lie lower. Thresholds of attachment aren't checked against measurements."], "members": [{"member": "e⁻ + RuBr2 → RuBr + Br⁻", "ωB97M-V": -0.14, "PBE0-D3(BJ)": 0.12, "r²SCAN-D4": 0.29, "B2GP-PLYP-D3(BJ)": 0.07, "CCSD(T)": 0.14}, {"member": "e⁻ + RuClBr2 → RuClBr + Br⁻", "ωB97M-V": -1.48, "PBE0-D3(BJ)": -1.25, "r²SCAN-D4": -0.96, "B2GP-PLYP-D3(BJ)": -1.18, "CCSD(T)": -1.35}, {"member": "e⁻ + RuCl2Br2 → RuCl2Br + Br⁻", "ωB97M-V": -1.43, "PBE0-D3(BJ)": -1.29, "r²SCAN-D4": -1.18, "B2GP-PLYP-D3(BJ)": -0.98, "CCSD(T)": -1.34}], "agreement": {"margin": 0.05, "all methods": {"on_each_member's_sign": {"agree": 2, "disagree": 1}, "on_each_pair's_order": {"agree": 2, "disagree": 1}}, "PBE0-D3(BJ) against ωB97M-V": {"on_each_member's_sign": {"agree": 2, "disagree": 1}, "on_each_pair's_order": {"agree": 2, "disagree": 0, "too_close_to_tell": 1}, "mean_difference": 0.21, "mean_absolute_difference_as_percent_of_the_mean_size": 20.7, "mean_absolute_difference_in_changes_between_members_as_percent_of_their_mean_size": 9.0}, "r²SCAN-D4 against ωB97M-V": {"on_each_member's_sign": {"agree": 2, "disagree": 1}, "on_each_pair's_order": {"agree": 2, "disagree": 0, "too_close_to_tell": 1}, "mean_difference": 0.4, "mean_absolute_difference_as_percent_of_the_mean_size": 39.3, "mean_absolute_difference_in_changes_between_members_as_percent_of_their_mean_size": 20.1}, "B2GP-PLYP-D3(BJ) against ωB97M-V": {"on_each_member's_sign": {"agree": 2, "disagree": 1}, "on_each_pair's_order": {"agree": 2, "disagree": 0, "too_close_to_tell": 1}, "mean_difference": 0.32, "mean_absolute_difference_as_percent_of_the_mean_size": 31.5, "mean_absolute_difference_in_changes_between_members_as_percent_of_their_mean_size": 17.9}, "CCSD(T) against ωB97M-V": {"on_each_member's_sign": {"agree": 2, "disagree": 1}, "on_each_pair's_order": {"agree": 2, "disagree": 0, "too_close_to_tell": 1}, "mean_difference": 0.167, "mean_absolute_difference_as_percent_of_the_mean_size": 16.4, "mean_absolute_difference_in_changes_between_members_as_percent_of_their_mean_size": 14.2}}}, {"quantity": "the threshold at 0 K of dissociative ionisation, in eV", "methods_and_checks": ["A threshold is the least energy that an electron has to bring for the parts at rest, with no barrier or resonance calculated, and a negative one means that the step gives out energy. Single points in PySCF, in a triple-zeta basis with diffuse functions (quadruple zeta for CCSD(T)), on ωB97X-D3(BJ) structures, with a shared spin–orbit shift and, unless the value is vertical, zero-point energy. A member may never have been made. Each ion has the lowest form that any start reached. Other isomers weren't searched for, and may lie lower. The check that follows covers only the members that are marked as within it. On 16 measured thresholds of dissociative ionisation (of halomethanes, three hydrides and three carbonyls), ωB97M-V is off by a mean of 0.25 eV (2.1%), which passes the limit of 3% that was set beforehand, as do its trends."], "members": [{"member": "e⁻ + RuBr2 → RuBr⁺ + Br + 2 e⁻", "ωB97M-V": 11.33, "PBE0-D3(BJ)": 11.44, "r²SCAN-D4": 11.57, "B2GP-PLYP-D3(BJ)": 11.39, "CCSD(T)": 11.45}, {"member": "e⁻ + RuClBr2 → RuClBr⁺ + Br + 2 e⁻", "ωB97M-V": 11.34, "PBE0-D3(BJ)": 11.46, "r²SCAN-D4": 11.59, "B2GP-PLYP-D3(BJ)": 11.47, "CCSD(T)": 11.47}, {"member": "e⁻ + RuCl2Br2 → RuCl2Br⁺ + Br + 2 e⁻", "note": "The quintet of RuCl2Br⁺ lies too close to its triplet to be sure of its spin.", "ωB97M-V": 11.39, "PBE0-D3(BJ)": 11.32, "r²SCAN-D4": 11.26, "B2GP-PLYP-D3(BJ)": 11.39, "CCSD(T)": 11.3}], "agreement": {"margin": 0.05, "all methods": {"on_each_member's_sign": {"agree": 3, "disagree": 0}, "on_each_pair's_order": {"agree": 0, "disagree": 1, "too_close_to_tell": 2}}, "PBE0-D3(BJ) against ωB97M-V": {"on_each_member's_sign": {"agree": 3, "disagree": 0}, "on_each_pair's_order": {"agree": 0, "disagree": 1, "too_close_to_tell": 2}, "mean_difference": 0.0533, "mean_absolute_difference_as_percent_of_the_mean_size": 0.9, "mean_absolute_difference_in_changes_between_members_as_percent_of_their_mean_size": null}, "r²SCAN-D4 against ωB97M-V": {"on_each_member's_sign": {"agree": 3, "disagree": 0}, "on_each_pair's_order": {"agree": 0, "disagree": 1, "too_close_to_tell": 2}, "mean_difference": 0.12, "mean_absolute_difference_as_percent_of_the_mean_size": 1.8, "mean_absolute_difference_in_changes_between_members_as_percent_of_their_mean_size": null}, "B2GP-PLYP-D3(BJ) against ωB97M-V": {"on_each_member's_sign": {"agree": 3, "disagree": 0}, "on_each_pair's_order": {"agree": 0, "disagree": 0, "too_close_to_tell": 3}, "mean_difference": 0.0633, "mean_absolute_difference_as_percent_of_the_mean_size": 0.6, "mean_absolute_difference_in_changes_between_members_as_percent_of_their_mean_size": null}, "CCSD(T) against ωB97M-V": {"on_each_member's_sign": {"agree": 3, "disagree": 0}, "on_each_pair's_order": {"agree": 0, "disagree": 1, "too_close_to_tell": 2}, "mean_difference": 0.0533, "mean_absolute_difference_as_percent_of_the_mean_size": 1.0, "mean_absolute_difference_in_changes_between_members_as_percent_of_their_mean_size": null}}}, {"quantity": "the threshold at 0 K of dissociative attachment, with the electron on what remains, in eV", "methods_and_checks": ["A threshold is the least energy that an electron has to bring for the parts at rest, with no barrier or resonance calculated, and a negative one means that the step gives out energy. Single points in PySCF, in a triple-zeta basis with diffuse functions (quadruple zeta for CCSD(T)), on ωB97X-D3(BJ) structures, with a shared spin–orbit shift and, unless the value is vertical, zero-point energy. A member may never have been made. Each ion has the lowest form that any start reached. Other isomers weren't searched for, and may lie lower. Thresholds of attachment aren't checked against measurements."], "members": [{"member": "e⁻ + RuBr2 → RuBr⁻ + Br", "ωB97M-V": 1.82, "PBE0-D3(BJ)": 2.03, "r²SCAN-D4": 2.09, "B2GP-PLYP-D3(BJ)": 1.89, "CCSD(T)": 1.82}, {"member": "e⁻ + RuClBr2 → RuClBr⁻ + Br", "ωB97M-V": -1.07, "PBE0-D3(BJ)": -0.52, "r²SCAN-D4": -0.16, "B2GP-PLYP-D3(BJ)": -0.69, "CCSD(T)": -0.81}, {"member": "e⁻ + RuCl2Br2 → RuCl2Br⁻ + Br", "note": "CCSD(T) is unsure, since its triples move it by 0.86 eV for this value.", "ωB97M-V": -2.05, "PBE0-D3(BJ)": -1.6, "r²SCAN-D4": -1.22, "B2GP-PLYP-D3(BJ)": -1.37, "CCSD(T)": -1.87}], "agreement": {"margin": 0.05, "all methods": {"on_each_member's_sign": {"agree": 3, "disagree": 0}, "on_each_pair's_order": {"agree": 3, "disagree": 0}}, "PBE0-D3(BJ) against ωB97M-V": {"on_each_member's_sign": {"agree": 3, "disagree": 0}, "on_each_pair's_order": {"agree": 3, "disagree": 0}, "mean_difference": 0.403, "mean_absolute_difference_as_percent_of_the_mean_size": 24.5, "mean_absolute_difference_in_changes_between_members_as_percent_of_their_mean_size": 8.8}, "r²SCAN-D4 against ωB97M-V": {"on_each_member's_sign": {"agree": 3, "disagree": 0}, "on_each_pair's_order": {"agree": 3, "disagree": 0}, "mean_difference": 0.67, "mean_absolute_difference_as_percent_of_the_mean_size": 40.7, "mean_absolute_difference_in_changes_between_members_as_percent_of_their_mean_size": 16.5}, "B2GP-PLYP-D3(BJ) against ωB97M-V": {"on_each_member's_sign": {"agree": 3, "disagree": 0}, "on_each_pair's_order": {"agree": 3, "disagree": 0}, "mean_difference": 0.377, "mean_absolute_difference_as_percent_of_the_mean_size": 22.9, "mean_absolute_difference_in_changes_between_members_as_percent_of_their_mean_size": 15.8}, "CCSD(T) against ωB97M-V": {"on_each_member's_sign": {"agree": 3, "disagree": 0}, "on_each_pair's_order": {"agree": 3, "disagree": 0}, "mean_difference": 0.147, "mean_absolute_difference_as_percent_of_the_mean_size": 8.9, "mean_absolute_difference_in_changes_between_members_as_percent_of_their_mean_size": 6.7}}}]}